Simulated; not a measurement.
{"material": "amorphous SiO₂/largely crystalline HfO₂ with an oxide layer of 50% Mg and 50% Sr", "family": "dipole layers between amorphous silica and largely crystalline hafnia", "design": {"dopant": "Mg", "codopant": "Sr", "share": 50}, "added_cations_1e14_per_cm2": {"Mg": 3.63, "Sr": 3.63}, "method": "Learned potentials made this structure. NEP89 quenched the two films, and PET-MAD relaxed them, and then, with every mass set to 25 u, melted the middle of the stack at 5000 K, held it at 3200 K for 4.5 ps, cooled it to 1400 K in 9 ps and then to 100 K, and relaxed it. r²SCAN at 500 eV (PAW, Γ point, dipole correction) then relaxed it for up to 12 steps, towards 0.12 eV/Å. Atoms tagged 0 stayed where the potentials put them, and those tagged 2 moved as one body. The undoped stacks' and crystalline oxides' values were calculated beforehand in the DFT code, with the same PAW files. A threshold shift is the vacuum step of a blank, which is the same stack with a layer of HfO₂, less this stack's.", "check_against_measurements": "This method missed its check: for six elements, differences between mean shifts were 0.32 V off, where 0.25 was allowed and predicting no change gives 0.44. That supports a large change's direction, and not its size. The other quantities are unchecked. Measured with Sr alone, in other stacks: the most negative of five caps of unknown dose (Kirsch et al., Applied Physics Letters, 2008), whose shifts were 0.25 to 0.6 V in size (Sivasubramani et al., VLSI Symposium 2007).", "limits": "There is no silicon channel, gate metal or fixed charge, and the layer was put at the interface by hand. The potentials have no explicit long-range electrostatics. PET-MAD's energies favour large dipoles more than r²SCAN's do, so it probably exaggerates differences between layers. The slab's free faces can set its gap. The melt's height is fixed by an assumed volume for each oxide, which the added thickness mostly repeats.", "note": "This is one small glass. Its step scatters from glass to glass by 0.6 to 1.2 V, depending on the layer, so only the mean of many is a prediction. A state's shares are as the DFT code divides it among the atoms, and another division would give other shares.", "zero_of_the_shifts": "The blank only adds HfO₂ to HfO₂, which should shift nothing, yet its vacuum step lies 0.26 ± 0.05 V from that of the stack with no layer, for an unknown cause. So the zero of these shifts is unsure by about that much, and those from the blank were mostly more negative than the measured ones.", "threshold_shift_of_all_cells_V": {"mean": -0.717, "standard_error": 0.08, "cells": 128, "mean_from_the_stack_with_no_layer": -0.452}, "r2SCAN": {"vacuum_step_hafnia_less_silica_eV": -1.928, "slab_gap_eV": 3.178, "highest_filled_state_shares": {"Si": 0.04, "O": 0.94, "Hf": 0.0, "Sr": 0.0, "Mg": 0.02}, "lowest_empty_state_shares": {"Si": 0.0, "O": 0.45, "Hf": 0.55, "Sr": 0.0, "Mg": 0.0}, "threshold_shift_V": 0.388, "largest_force_left_eV_per_angstrom": 0.082, "dopants": {"Mg": {"effective_coordination_number": 4.05, "oxygen_bond_angstrom": 1.999, "share_of_its_oxygens_on_Si": 0.62, "share_of_its_oxygens_on_Hf": 0.5}, "Sr": {"effective_coordination_number": 5.28, "oxygen_bond_angstrom": 2.587, "share_of_its_oxygens_on_Si": 0.63, "share_of_its_oxygens_on_Hf": 0.68}}, "Si_O_Si_bridges": 39, "oxygens_on_one_Si": 18, "O_O_bonds": 0}, "structure_from_the_learned_potentials": {"cell_angstrom": [10.5, 10.5, 29.0], "elements": "Si O Si O O O O Si Si Si O Si Si O O O O O Si O O O Si Si O O Si O O Si Si O Si O O O O O Si O O Si O O O O O Si Si O O O O Si Si O O O O O O Si Si O O O O Si O Si O O O Hf Hf O Hf Hf O Hf Hf O O O O O O O O O Hf Hf Hf O O O O O O O Hf Hf Hf Hf O O O O Hf O O O Hf O O Hf O O O O O Hf O O O O O Hf O O O O Hf O Hf Hf Hf Hf O O O O O Hf Sr Sr Sr O O O Mg O O Mg O O Mg O Mg Sr", "tags": "1111100100001101100111010101011000010011100001010010110000011100101110112221112112112111112221111212111212121111121222121121221211121111121112211111111111111111", "positions_angstrom": [[10.111, 6.289, 10.254], [6.714, 3.241, 14.698], [1.816, 4.219, 10.628], [1.788, 2.963, 11.64], [7.054, 0.49, 9.629], [4.228, 0.771, 6.125], [3.615, 0.023, 8.479], [8.868, 8.814, 11.262], [8.544, 1.323, 6.241], [1.654, 8.799, 6.745], [7.317, 7.693, 6.222], [6.32, 3.353, 6.277], [7.373, 7.366, 16.387], [7.591, 3.419, 9.823], [10.498, 6.438, 8.666], [8.718, 5.586, 10.604], [0.704, 5.332, 11.098], [3.289, 8.769, 6.576], [4.272, 9.977, 7.094], [7.383, 8.274, 10.96], [0.323, 1.099, 12.635], [8.626, 0.39, 14.65], [1.027, 1.058, 5.956], [6.086, 3.273, 9.251], [3.034, 5.487, 8.142], [5.314, 2.297, 10.339], [7.544, 6.204, 6.865], [10.065, 7.762, 10.903], [8.376, 9.32, 8.105], [6.22, 1.024, 10.89], [8.108, 4.194, 11.173], [3.107, 3.1, 7.251], [0.102, 6.146, 7.086], [7.594, 2.522, 5.692], [7.888, 10.376, 5.825], [9.225, 3.401, 12.005], [9.104, 5.886, 6.558], [1.35, 9.315, 8.287], [3.376, 4.566, 14.52], [9.318, 10.181, 10.352], [10.277, 8.844, 15.137], [2.081, 4.222, 7.786], [1.308, 1.248, 7.562], [0.946, 4.78, 6.779], [2.177, 1.953, 5.178], [1.857, 4.143, 14.192], [8.712, 1.345, 7.885], [4.317, 10.485, 12.788], [7.343, 9.203, 6.825], [6.665, 4.953, 6.284], [7.048, 1.66, 12.139], [1.139, 9.95, 5.698], [5.163, 10.404, 11.383], [4.058, 5.642, 9.431], [8.544, 0.18, 9.009], [5.803, 9.532, 7.217], [6.145, 2.661, 7.755], [0.892, 7.412, 6.437], [7.179, 6.339, 8.443], [3.404, 5.816, 15.556], [1.414, 3.691, 9.16], [1.574, 1.288, 11.704], [2.012, 0.276, 8.673], [4.918, 3.121, 5.44], [3.218, 4.997, 10.687], [10.025, 1.533, 5.596], [1.647, 0.772, 10.152], [8.931, 9.288, 14.472], [5.251, 4.61, 9.166], [3.613, 2.255, 5.951], [4.665, 7.036, 9.936], [4.433, 9.057, 13.511], [2.126, 9.678, 21.973], [9.132, 8.006, 23.103], [0.393, 5.57, 21.495], [10.487, 5.906, 19.448], [9.172, 2.7, 20.972], [5.675, 3.087, 13.124], [9.141, 4.58, 22.001], [8.592, 4.58, 15.176], [5.452, 7.977, 19.29], [7.382, 6.761, 23.231], [1.994, 9.992, 17.786], [7.331, 3.653, 20.609], [5.63, 1.614, 22.678], [8.986, 0.219, 17.941], [0.223, 1.885, 17.137], [4.053, 3.243, 15.234], [7.759, 3.298, 16.825], [2.178, 6.921, 17.746], [3.873, 0.279, 22.51], [7.374, 0.278, 22.522], [5.629, 8.015, 23.097], [9.885, 4.932, 16.736], [3.902, 3.666, 20.459], [9.542, 2.789, 14.731], [2.054, 1.625, 19.198], [3.884, 9.201, 23.813], [5.99, 7.637, 17.256], [9.132, 1.61, 22.694], [0.433, 0.382, 18.635], [0.247, 4.166, 18.289], [3.58, 0.303, 18.658], [3.893, 5.573, 21.494], [4.274, 6.183, 19.435], [2.131, 1.614, 22.676], [7.453, 5.965, 19.455], [2.121, 7.107, 21.297], [7.204, 4.117, 18.554], [4.055, 1.114, 20.654], [2.183, 4.098, 17.89], [7.479, 1.117, 20.661], [2.233, 2.665, 20.915], [5.643, 4.587, 21.99], [6.868, 0.955, 16.7], [0.372, 0.276, 22.521], [5.623, 7.106, 21.291], [3.882, 6.759, 23.234], [8.695, 7.432, 17.319], [0.378, 9.196, 23.822], [5.462, 9.939, 18.358], [7.159, 0.346, 18.752], [7.372, 9.199, 23.822], [0.129, 8.887, 19.331], [2.142, 4.584, 21.992], [0.383, 6.755, 23.24], [5.41, 4.368, 17.533], [7.397, 5.571, 21.493], [0.488, 3.613, 20.476], [9.053, 3.125, 18.943], [7.201, 5.978, 15.615], [5.631, 9.679, 21.961], [5.568, 2.625, 16.483], [7.418, 8.843, 19.531], [8.852, 1.592, 16.263], [9.09, 7.65, 19.257], [5.574, 2.656, 20.943], [2.128, 8.01, 23.102], [9.764, 5.576, 14.038], [4.104, 1.223, 16.905], [0.066, 1.051, 20.63], [9.135, 7.103, 21.295], [9.126, 9.674, 21.976], [3.497, 5.517, 17.612], [5.467, 6.941, 12.422], [1.941, 1.831, 15.317], [0.773, 6.814, 15.666], [8.873, 9.145, 12.844], [6.082, 2.282, 18.854], [4.929, 1.182, 13.731], [1.966, 7.986, 19.35], [6.782, 4.516, 12.091], [7.555, 8.55, 15.201], [6.429, 7.704, 9.419], [4.392, 4.749, 13.248], [2.818, 0.575, 12.485], [0.231, 4.195, 13.052], [3.699, 8.903, 19.594], [8.999, 1.658, 13.004], [5.359, 9.743, 15.712]]}, "structure_after_r2SCAN": {"cell_angstrom": [10.5, 10.5, 29.0], "elements": "Si O Si O O O O Si Si Si O Si Si O O O O O Si O O O Si Si O O Si O O Si Si O Si O O O O O Si O O Si O O O O O Si Si O O O O Si Si O O O O O O Si Si O O O O Si O Si O O O Hf Hf O Hf Hf O Hf Hf O O O O O O O O O Hf Hf Hf O O O O O O O Hf Hf Hf Hf O O O O Hf O O O Hf O O Hf O O O O O Hf O O O O O Hf O O O O Hf O Hf Hf Hf Hf O O O O O Hf Sr Sr Sr O O O Mg O O Mg O O Mg O Mg Sr", "tags": "1111100100001101100111010101011000010011100001010010110000011100101110112221112112112111112221111212111212121111121222121121221211121111121112211111111111111111", "positions_angstrom": [[10.147, 6.35, 10.25], [6.718, 3.441, 14.544], [1.814, 4.233, 10.608], [1.778, 2.99, 11.644], [7.06, 0.505, 9.629], [4.228, 0.771, 6.125], [3.615, 0.023, 8.479], [8.898, 8.866, 11.234], [8.544, 1.323, 6.241], [1.654, 8.799, 6.745], [7.317, 7.693, 6.222], [6.32, 3.353, 6.277], [7.349, 7.61, 16.228], [7.627, 3.481, 9.74], [10.498, 6.438, 8.666], [8.738, 5.681, 10.562], [0.739, 5.385, 11.077], [3.289, 8.769, 6.576], [4.272, 9.977, 7.094], [7.418, 8.316, 10.923], [0.288, 1.125, 12.59], [8.695, 0.595, 14.561], [1.027, 1.058, 5.956], [6.108, 3.325, 9.223], [3.034, 5.487, 8.142], [5.357, 2.378, 10.36], [7.544, 6.204, 6.865], [10.113, 7.819, 10.913], [8.376, 9.32, 8.105], [6.242, 1.072, 10.878], [8.149, 4.272, 11.07], [3.107, 3.1, 7.251], [0.102, 6.146, 7.086], [7.594, 2.522, 5.692], [7.888, 10.376, 5.825], [9.277, 3.464, 11.861], [9.104, 5.886, 6.558], [1.35, 9.315, 8.287], [3.422, 4.813, 14.353], [9.352, 10.218, 10.328], [10.282, 9.004, 15.081], [2.081, 4.222, 7.786], [1.308, 1.248, 7.562], [0.946, 4.78, 6.779], [2.177, 1.953, 5.178], [1.884, 4.431, 14.073], [8.712, 1.345, 7.885], [4.296, 10.596, 12.735], [7.343, 9.203, 6.825], [6.665, 4.953, 6.284], [7.076, 1.71, 12.113], [1.139, 9.95, 5.698], [5.158, 10.469, 11.349], [4.063, 5.659, 9.425], [8.544, 0.18, 9.009], [5.803, 9.532, 7.217], [6.145, 2.661, 7.755], [0.892, 7.412, 6.437], [7.179, 6.339, 8.443], [3.506, 6.099, 15.337], [1.397, 3.691, 9.153], [1.542, 1.32, 11.674], [2.012, 0.276, 8.673], [4.918, 3.121, 5.44], [3.234, 4.96, 10.653], [10.025, 1.533, 5.596], [1.638, 0.802, 10.134], [8.961, 9.487, 14.4], [5.269, 4.654, 9.132], [3.613, 2.255, 5.951], [4.661, 7.058, 9.938], [4.44, 9.203, 13.512], [2.179, 10.02, 21.772], [9.185, 8.349, 22.902], [0.446, 5.912, 21.294], [10.544, 6.246, 19.239], [9.229, 3.045, 20.774], [5.666, 3.244, 12.975], [9.195, 4.923, 21.8], [8.593, 4.854, 14.98], [5.496, 8.31, 19.121], [7.436, 7.104, 23.03], [2.056, 10.362, 17.561], [7.387, 3.994, 20.42], [5.684, 1.957, 22.477], [9.04, 0.551, 17.778], [0.274, 2.219, 16.957], [4.083, 3.506, 15.101], [7.803, 3.606, 16.654], [2.258, 7.268, 17.476], [3.926, 0.621, 22.309], [7.428, 0.621, 22.321], [5.683, 8.357, 22.896], [9.934, 5.231, 16.506], [3.955, 4.004, 20.27], [9.555, 3.062, 14.546], [2.109, 1.963, 19.009], [3.938, 9.543, 23.612], [5.966, 7.889, 17.094], [9.186, 1.953, 22.492], [0.494, 0.715, 18.445], [0.301, 4.497, 18.068], [3.631, 0.628, 18.491], [3.946, 5.916, 21.292], [4.292, 6.523, 19.253], [2.185, 1.957, 22.474], [7.484, 6.301, 19.277], [2.174, 7.45, 21.096], [7.254, 4.45, 18.368], [4.112, 1.456, 20.46], [2.246, 4.451, 17.685], [7.522, 1.457, 20.469], [2.287, 3.008, 20.721], [5.696, 4.929, 21.789], [6.919, 1.26, 16.543], [0.425, 0.619, 22.32], [5.676, 7.449, 21.09], [3.936, 7.102, 23.033], [8.652, 7.654, 17.173], [0.431, 9.539, 23.621], [5.514, 10.254, 18.2], [7.215, 0.663, 18.575], [7.425, 9.542, 23.621], [0.189, 9.217, 19.119], [2.195, 4.927, 21.791], [0.436, 7.098, 23.039], [5.461, 4.7, 17.36], [7.451, 5.913, 21.292], [0.544, 3.957, 20.28], [9.114, 3.474, 18.753], [7.178, 6.246, 15.404], [5.685, 10.022, 21.76], [5.624, 2.931, 16.339], [7.478, 9.169, 19.345], [8.898, 1.891, 16.092], [9.15, 7.977, 19.056], [5.63, 2.999, 20.754], [2.182, 8.352, 22.901], [9.739, 5.795, 13.792], [4.168, 1.518, 16.746], [0.124, 1.39, 20.433], [9.189, 7.446, 21.094], [9.179, 10.016, 21.775], [3.569, 5.86, 17.4], [5.553, 7.14, 12.422], [2.074, 2.033, 15.23], [0.924, 6.997, 15.306], [8.872, 9.27, 12.793], [6.14, 2.619, 18.666], [4.868, 1.362, 13.618], [2.016, 8.295, 19.106], [6.835, 4.596, 11.993], [7.544, 8.819, 15.093], [6.433, 7.708, 9.406], [4.438, 4.939, 13.084], [2.774, 0.594, 12.454], [0.216, 4.29, 12.979], [3.727, 9.231, 19.415], [8.995, 1.773, 12.882], [5.392, 10.033, 15.601]]}, "run_times": ["melt and quench of 2 cells with the learned potential PET-MAD, 64 runs (160 atoms): 1,977 to 6,755 s each on 4 vCPUs (AMD EPYC, Intel Xeon).", "r²SCAN relaxation, 128 runs (160 atoms): 87 to 1,146 s each on 16 vCPUs (AMD EPYC, Intel Xeon).", "HSE06 single point, 4 runs (160 atoms): 406 to 487 s each on 16 vCPUs (AMD EPYC)."]}